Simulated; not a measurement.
{"formula": "Mg2WMoO6", "space_group": "P2_1/c", "property": "refractive index and optical absorption", "method": {"name": "r²SCAN+U by independent particles, moved to HSE06's gap, without excitons, local fields, phonons or spin–orbit coupling", "program": "dft", "known_error": "We have no test on magnets, and in our tests on 54 other crystals with direct gaps over 1.2 eV, it missed the refractive index measured below the gap by 3% on average."}, "notes": ["In a magnet one shift for all transitions is crude, and those within an ion's own shell, which colour many such crystals, are missing. If p, d or f levels of W form a band edge, spin–orbit coupling mixes them, which can brighten a weak or forbidden transition, though not one that parity forbids, and can shrink the spread between polarisations.", "Spin–orbit coupling, which is left out, may change the gap and this spectrum.", "The onsets share the error of HSE06's gap. In our one test on a magnet of a 4d or 5d metal HSE06's gap was about 2 eV wider than the measured one, and in 44 magnetic insulators of 3d metals it missed by 0.7 eV on average.", "Coordinates of k are in the reciprocal axes of the conventional cell.", "The remaining notes are on the crystal's structure and ground state.", "The gap in r²SCAN+U may be too narrow, but a U on Mo or W can also open a gap in a crystal that is really a metal.", "The magnetic orders were compared without spin–orbit coupling, which is strong on W, and can change which is lowest.", "r²SCAN+U can choose the wrong magnetic order, or give one to a crystal that really has none."], "caution": "Some of these results are doubtful; see the notes after them.", "structure": {"cell": {"a": 5.242, "b": 5.377, "c": 9.264, "beta": 124.12}, "sites": [["Mg", "4e", 0.2685, 0.0354, 0.7583], ["W", "2a", 0, 0, 0], ["Mo", "2d", 0.5, 0, 0.5], ["O", "4e", 0.081, 0.1844, 0.4189], ["O", "4e", 0.2612, 0.6618, 0.4444], ["O", "4e", 0.3674, 0.098, 0.2407]], "relaxed_in": "r²SCAN+U (U = 3 eV on W and 2.7 eV on Mo)", "starting_structure": "a calculated one from the Alexandria database"}, "values": {"refractive_index_at_long_wavelengths": 2.32, "electronic_permittivity": 5.38, "refractive_index_at_589_nm": 2.69, "refractive_index_at_589_nm_by_polarisation": {"nearly perpendicular to the ab plane": 2.28, "at 5° from a": 2.8, "along b": 2.93}, "birefringence_at_long_wavelengths": 0.194, "birefringence_at_589_nm": 0.651, "abbe_number": null, "onset_of_direct_absorption_at_1_per_μm_eV": 1.76, "onset_above_band_gap_eV": 0.37, "onset_of_direct_absorption_at_10_per_μm_eV": 2.27, "direct_absorption_at_589_nm_per_μm": 3.0, "efficiency_of_an_ideal_solar_cell_0.5_μm_thick_by_direct_absorption_percent": 22.1}, "ground_state": {"method": "r²SCAN+U", "program": "dft", "energy_above_hull_meV_per_atom": 83, "magnetic_order": "ferromagnetic"}, "notes_on_the_results": {"notes": ["Every transition is moved down by 0.07 eV, which makes the least direct gap 1.42 eV, as in HSE06. The band gap in HSE06 is 1.39 eV, and without a phonon or the flip of a spin nothing is absorbed between the two.", "The transition across r²SCAN+U's least direct gap, at the zone-boundary point k = (0.5, 0, 0), is forbidden or nearly so: its Kane energy 2|p|²/m is under 0.01 eV. The first transition at that point whose mean Kane energy is 1 eV or more lies 2.91 eV higher.", "Direct absorption that is under 1 per μm, but can still matter in a thick piece, begins at the least direct gap of 1.42 eV.", "Some polarisation reaches 1 per μm at 1.69 eV, and at 1.79 eV all of them do, a spread of 0.10 eV. The first polarisation lies at 7° from a and the last along b, 90° apart.", "Up to 8 eV, the mean ε₂, smoothed by 0.1 eV, has peaks of 3.1 at 2.6 eV, 4.9 at 4.7 eV and 4.8 at 7.2 eV.", "Light of 589 nm lies above the direct gap, so the index there is the real part of a complex one, which we haven't tested and which can change fast with the wavelength. The mean index doesn't rise from 656 nm to 486, where it is 2.57 and 2.47, so it has no Abbe number.", "Sunlight (AM1.5G) offers 33.1 mA/cm² above the band gap of 1.39 eV, of which a film 500 nm thick on a mirror, with no reflection at its front, absorbs 22.1. With only the radiative loss of a perfect absorber with that gap, a film's efficiency would be 22.1%.", "HSE06 can hold up moments and open a false gap in a compound of a 4d or 5d metal that is really a metal, as many ruthenates and molybdates are.", "The remaining notes are on the crystal's structure and ground state.", "Another structure of this formula, one from the Materials Project in space group P1, lies 24 meV per atom below the crystal.", "The lowest calculated mixture of competing phases rests on the fitted energy of W, with which that metal's compounds are usually off by 0.1 eV for each of its atoms, and seldom by over 0.3. Alloys and other metal-rich compounds of W are left out in r²SCAN+U, and one of them might lower the mixture."]}, "run_times": {"this_property": ["HSE06 single point with band energies, 2 runs (20 atoms, 36 k-points, bands at 8 k-points, spin-polarised): 37 to 65 s each on 16 vCPUs (AMD EPYC).", "PBEsol+U single point, 2 runs (20 atoms, 12 k-points, spin-polarised): 10 s each on 4 vCPUs (AMD EPYC).", "PBEsol+U search for the lowest filling of the orbitals (20 atoms, 12 k-points, spin-polarised, light settings): 1.7 min on 4 vCPUs (AMD EPYC).", "r²SCAN+U single point with independent-particle optics (20 atoms, 200 k-points, 100-point k-mesh for the optics, 160 bands, k·p interpolation between the k-points, spin-polarised): 48 s on 16 vCPUs (AMD EPYC).", "r²SCAN+U single point with independent-particle optics (20 atoms, 200 k-points, 1 k-point for the optics, 45 empty bands, spin-polarised): 42 s on 16 vCPUs (AMD EPYC).", "Together these used 59 vCPU-minutes."]}}